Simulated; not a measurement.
{"formula": "PdPtCuAg", "space_group": "R3m", "property": "orbital make-up of the electronic states", "method": {"name": "r²SCAN, with Löwdin's projections of the states", "program": "our DFT code", "known_error": "In our tests on 61 crystals, our DFT code and VASP agreed within 0.05 eV on a centre and 1 point on a share nine times in ten, but another choice of orbitals often changes a share by 10 to 60% of itself, and typically moves a centre by 0.1 eV, or by 0.3 for an early metal's d and 0.7 for a metal's p."}, "notes": ["Our DFT code projects the states on free atoms' orbitals, made orthogonal by Löwdin's method, and our own script averages over energy, so counts and shares are approximate.", "A shell's centre is the mean energy of the middle 80% of its filled states, over all its element's atoms, and its marks are the means around their 10% and 90% points. Its count includes its share of the bonds, so a formally empty shell has one too.", "Energies are from the Fermi level, and states are counted down to −12 eV. A shell may have gaps between its marks, so its centre is a mean and needn't be a level. Weight in a distant band can pull a mark far out, and the centre too.", "Densities of states are of both spins, and are converged to about 5%, except beside narrow peaks and in dips. Those at the Fermi level are averaged over about 0.1 eV, so beside a steep edge they take in its tail.", "The rest of the states lies in shells that aren't named, such as most elements' outer s, or in no orbital, as between the atoms. Most metals' empty p shells aren't projected on, so their neighbours' counts and shares take in part of that weight.", "These states are calculated without spin–orbit coupling, which would split Pt 5d."], "values": {"filled_shells": {"Pd 4d": {"electrons_per_atom": 9.4, "centre_eV": -2.46, "lower_mark_eV": -4.6, "upper_mark_eV": -0.7}, "Pt 5d": {"electrons_per_atom": 9.1, "centre_eV": -3.13, "lower_mark_eV": -5.7, "upper_mark_eV": -0.8}, "Cu 3d": {"electrons_per_atom": 9.8, "centre_eV": -2.13, "lower_mark_eV": -3.8, "upper_mark_eV": -0.9}, "Ag 4d": {"electrons_per_atom": 9.9, "centre_eV": -4.6, "lower_mark_eV": -6.1, "upper_mark_eV": -2.6}}, "states_at_the_fermi_level_per_eV_per_atom": 0.42, "mean_states_per_eV_per_atom_in_ranges_from_the_fermi_level": {"−1.5 to 0 eV": 1.44, "−0.3 to 0 eV": 0.47, "0 to 0.3 eV": 0.37, "0 to 1.5 eV": 0.32}, "shares_at_the_fermi_level_percent": {"Pd 4d": 38, "Pt 5d": 29, "Cu 3d": 8, "Ag 4d": 2, "the rest": 23}, "states_at_the_fermi_level_per_eV_per_atom_of_its_element": {"Pd 4d": 0.63, "Pt 5d": 0.49, "Cu 3d": 0.13, "Ag 4d": 0.033}}, "structure": {"cell": {"a": 2.762, "c": 26.824}, "sites": [["Pd", "3a", 0, 0, 0], ["Pt", "3a", 0, 0, 0.1554], ["Cu", "3a", 0, 0, 0.744], ["Ag", "3a", 0, 0, 0.5786]], "relaxed_in": "r²SCAN", "starting_structure": "a calculated one from the Alexandria database"}, "ground_state": {"method": "r²SCAN", "program": "our DFT code", "energy_above_hull_meV_per_atom": 39, "magnetic_order": "none"}, "notes_on_the_results": {"notes": ["Within 1.5 eV of the Fermi level the density of states, per eV and atom and averaged over about 0.1 eV, is highest (2.22) at −0.95 eV. Within 1.5 eV of the Fermi level it is lowest (0.28) at +1.45 eV."]}, "run_times": {"this_property": ["Our DFT code, r²SCAN single point with density of states (4 atoms, 15×15×15 k-mesh, 27×27×27 k-mesh for the density of states): 37 s on 16 vCPUs (AMD EPYC)."]}}